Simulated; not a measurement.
{"formula": "Ca2ScCrO6", "space_group": "P2_1/c", "property": "magnetic ordering temperature, exchange couplings and magnons", "method": {"name": "r²SCAN+U (U = 1 eV on Cr) fit to collinear orders' energies, with a classical Monte Carlo", "program": "The DFT code and UppASD 6.0.2", "known_error": "On oxides and fluorides with a U it was mostly too low, and came within a quarter of the measured ordering temperature for 7 of 9 in our first test but only 1 of 11 in a second, where it gave 0.1 to 2 times the measured one, and it was far too high for a ferromagnetic iodide."}, "notes": ["The couplings are from the energies of collinear orders, with the relaxed crystal held. 18 runs were made, in cells of up to 40 atoms. The k-meshes have 45 to 90 points.", "The Curie–Weiss temperature is much rougher than an ordering temperature, and can have the wrong sign where couplings compete.", "A coupling's neighbours are the number of such pairs that an atom of its first site has, on average.", "With the same couplings, quantum spins S would have mean-field and Curie–Weiss temperatures (S + 1)/S times as large as these classical ones.", "With a U the couplings and magnons may still be too strong. Classical spins order too low, which can hide that in the temperature.", "The remaining notes are on the crystal's structure and ground state.", "r²SCAN+U can choose the wrong magnetic order, or give one to a crystal that really has none."], "structure": {"cell": {"a": 5.346, "b": 5.494, "c": 9.327, "beta": 124.47}, "sites": [["Ca", "4e", 0.2599, 0.0494, 0.7512], ["Sc", "2a", 0, 0, 0], ["Cr", "2d", 0.5, 0, 0.5], ["O", "4e", 0.1816, 0.0241, 0.262], ["O", "4e", 0.2647, 0.6885, 0.0395], ["O", "4e", 0.3526, 0.216, 0.0448]], "relaxed_in": "r²SCAN+U (U = 1 eV on Cr)", "starting_structure": "a calculated one from the Alexandria database"}, "values": {"curie_temperature_K": 51, "mean_field_temperature_K": 67, "curie_weiss_temperature_K": 67, "model_keeps_the_order": true, "magnon_bandwidth_meV": 58, "spin_wave_stiffness_meV_Å2": 155, "exchange_stiffness_pJ_per_m": 0.55, "mean_spins_with_what_they_induce_μB": {"Cr": 1.0}, "chief_couplings": [{"pair": "Cr–Cr", "distance_Å": 5.35, "neighbours": 2, "J_meV": 1.4}, {"pair": "Cr–Cr", "distance_Å": 5.41, "neighbours": 4, "J_meV": 1.79}, {"pair": "Cr–Cr", "distance_Å": 5.45, "neighbours": 4, "J_meV": 1.86}, {"pair": "Cr–Cr", "distance_Å": 5.49, "neighbours": 2, "J_meV": 0.57}, {"pair": "Cr–Cr", "distance_Å": 7.67, "neighbours": 2, "J_meV": -0.36}, {"pair": "Cr–Cr", "distance_Å": 7.69, "neighbours": 2, "J_meV": -0.27}]}, "ground_state": {"method": "r²SCAN+U", "program": "dft", "energy_above_hull_meV_per_atom": 84, "magnetic_order": "ferromagnetic"}, "notes_on_the_results": {"notes": ["They are fitted to E = −Σ J e·e over pairs of unit vectors, so a positive J favours parallel spins. There are 7 couplings, out to 9.3 Å, which take in those of longer bonds. Of the couplings, 1 is too small to tell from none, and taken as none. The fit has no separate term for 3 bonds within that reach, the shortest at 7.67 Å, so their couplings are either missing or taken in by others. The fit misses the energies by 0.10 meV per spin, where those energies span 15 meV per spin.", "All of one atom's couplings add up to: Cr +17.3 meV.", "In the model this order is stable against every small turn, so no spiral, canting or other order lies lower.", "The magnons are from linear spin-wave theory without anisotropy. Their stiffness is the geometric mean of three principal values that run from 120 to 180 meV Å².", "The remaining notes are on the crystal's structure and ground state.", "The gap depends on the magnetic order: on the k-points of the final runs in r²SCAN+U, an order with opposed spins at +8.7 meV per Cr has a gap about 0.4 eV wider than the given order's.", "In our tests on oxides of tetravalent or pentavalent Cr, so narrow a gap in r²SCAN with a U was typically a quarter of HSE06's. So it may be several times too narrow, though the only one that we could set against measurement was too wide."]}, "run_times": {"this_property": ["r²SCAN+U single point, 18 runs (spin-polarised): from 15 s (20 atoms, 90 k-points) to 90 s (40 atoms, 50 k-points) on 16 vCPUs, summing to 11 min.", "UppASD, classical Heisenberg Monte Carlo temperature scan with the model's ground state and spin waves (2 spins and 16 couplings per cell, supercells of some thousands of spins): 25 s on 16 vCPUs (AMD EPYC).", "Together these used 3.1 vCPU-hours."]}}